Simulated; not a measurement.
{"formula": "Na3CeNp2N6", "space_group": "C2/m", "property": "orbital make-up of the electronic states", "method": {"name": "r²SCAN, with Löwdin's projections of the states", "program": "our DFT code", "known_error": "In our tests on 61 crystals, our DFT code and VASP agreed within 0.05 eV on a centre and 1 point on a share nine times in ten, but another choice of orbitals often changes a share by 10 to 60% of itself, and typically moves a centre by 0.1 eV, or by 0.3 for an early metal's d and 0.7 for a metal's p."}, "notes": ["Our DFT code projects the states on free atoms' orbitals, made orthogonal by Löwdin's method, and our own script averages over energy, so counts and shares are approximate.", "A shell's centre is the mean energy of the middle 80% of its filled states, over all its element's atoms, and its marks are the means around their 10% and 90% points. Its count includes its share of the bonds, so a formally empty shell has one too.", "What a shell has below the lowest energy that is counted, as in the 2s bands of N, O and F, is left out, so its count can be short.", "Energies are from the Fermi level, and states are counted down to −12 eV. A shell may have gaps between its marks, so its centre is a mean and needn't be a level. Weight in a distant band can pull a mark far out, and the centre too.", "In reality the 5f states of Np are much changed by spin–orbit coupling and by correlation, which are left out, so their figures are only a rough guide.", "Densities of states are of both spins, and are converged to about 5%, except beside narrow peaks and in dips. Those at the Fermi level are averaged over about 0.1 eV, so beside a steep edge they take in its tail.", "The rest of the states lies in shells that aren't named, such as most elements' outer s, or in no orbital, as between the atoms. Most metals' empty p shells aren't projected on, so their neighbours' counts and shares take in part of that weight.", "The d shells of Ce and Np are wide enough to take in part of the neighbours' states, so their weight in the filled states and at the Fermi level can be too high.", "These states are calculated without spin–orbit coupling, which would split Ce 4f.", "The remaining notes are on the crystal's structure and ground state.", "r²SCAN leaves the 4f electron of trivalent Ce at the Fermi level, which can make an insulator a metal. A partly filled 4f shell has several states in r²SCAN, and a calculation can end in one that is up to 0.1 eV per atom above the lowest.", "A partly filled 5f shell has several states in r²SCAN, and a calculation can end in one that is up to 0.1 eV per atom above the lowest, with another gap and another ranking of the magnetic orders. In our tests, r²SCAN's volumes for metals with moments on uranium, plutonium or americium ran from 6% too small to 15% too large.", "The ground state's moments on neptunium are the spins alone, without the orbital moments that spin–orbit coupling brings. The real moments on neptunium, and their order, may be quite different, and in many such metals they vanish.", "DFT can miss strong correlation in the 5f bands of neptunium, so the real states at the Fermi level may be quite different.", "r²SCAN can give a metal moments that are too large, or that the real one lacks, and can choose the wrong order."], "structure": {"cell": {"a": 14.776, "b": 3.573, "c": 7.006, "beta": 102.83}, "sites": [["Na", "2a", 0, 0, 0], ["Na", "4i", 0.329, 0, 0.6608], ["Ce", "2c", 0, 0, 0.5], ["Np", "4i", 0.3315, 0, 0.1674], ["N", "4i", 0.1559, 0, 0.6228], ["N", "4i", 0.1891, 0, 0.0609], ["N", "4i", 0.4722, 0, 0.2584]], "relaxed_in": "r²SCAN", "starting_structure": "a calculated one from the Alexandria database"}, "values": {"filled_shells": {"Ce 5d": {"electrons_per_atom": 1.7, "centre_eV": -3.3, "lower_mark_eV": -5.4, "upper_mark_eV": -2.0}, "Ce 4f": {"electrons_per_atom": 1.0, "centre_eV": -1.93, "lower_mark_eV": -3.3, "upper_mark_eV": -1.1}, "Np 6d": {"electrons_per_atom": 1.8, "centre_eV": -3.66, "lower_mark_eV": -4.7, "upper_mark_eV": -2.3}, "Np 5f": {"electrons_per_atom": 3.8, "centre_eV": -1.83, "lower_mark_eV": -3.4, "upper_mark_eV": -0.6}, "N 2p": {"electrons_per_atom": 3.8, "centre_eV": -2.93, "lower_mark_eV": -4.3, "upper_mark_eV": -1.7}}, "states_at_the_fermi_level_per_eV_per_atom": 0.086, "mean_states_per_eV_per_atom_in_ranges_from_the_fermi_level": {"−1.5 to 0 eV": 0.28, "−0.3 to 0 eV": 0.1, "0 to 0.3 eV": 0.08, "0 to 1.5 eV": 1.26}, "shares_at_the_fermi_level_percent": {"Np 5f": 75, "N 2p": 10, "Np 6d": 6, "Ce 4f": 4, "Ce 5d": 1, "the rest": 3}, "states_at_the_fermi_level_per_eV_per_atom_of_its_element": {"Ce 5d": 0.012, "Ce 4f": 0.046, "Np 6d": 0.03, "Np 5f": 0.39, "N 2p": 0.018}}, "ground_state": {"method": "r²SCAN", "program": "our DFT code", "energy_above_hull_meV_per_atom": 6, "magnetic_order": "antiferromagnetic"}, "notes_on_the_results": {"notes": ["Within 1.5 eV of the Fermi level the density of states, per eV and atom and averaged over about 0.1 eV, is highest (2.44) at +0.80 eV. It stays above half of that from +0.58 to +1.33 eV. Within 1.5 eV of the Fermi level it is lowest (0.037) at −0.65 eV."]}, "run_times": {"this_property": ["Our DFT code, r²SCAN single point with density of states (24 atoms, 150 k-points, 900-point k-mesh for the density of states, spin-polarised): 5.8 min on 16 vCPUs (Intel Xeon)."]}}